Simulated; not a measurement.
{"formula": "TlSrLaCl6", "space_group": "P-31c", "property": "orbital make-up of the electronic states", "method": {"name": "r²SCAN+rVV10, with Löwdin's projections of the states", "program": "our DFT code", "known_error": "In our tests on 61 crystals, our DFT code and VASP agreed within 0.05 eV on a centre and 1 point on a share nine times in ten, but another choice of orbitals often changes a share by 10 to 60% of itself, and typically moves a centre by 0.1 eV, or by 0.3 for an early metal's d and 0.7 for a metal's p."}, "notes": ["Our DFT code projects the states on free atoms' orbitals, made orthogonal by Löwdin's method, and our own script averages over energy, so counts and shares are approximate.", "A shell's centre is the mean energy of the middle 80% of its filled states, over all its element's atoms, and its marks are the means around their 10% and 90% points. Its count includes its share of the bonds, so a formally empty shell has one too.", "Energies are from the valence-band top, and states are counted down to −12 eV, or −17 for Tl 6s, Tl 6p, La 5d and Cl 3p. A shell may have gaps between its marks, so its centre is a mean and needn't be a level. Weight in a distant band can pull a mark far out, and the centre too.", "The shares of the highest filled and the lowest empty state are means over any states that are degenerate with them. Those within 0.3 eV can differ, since a flatter band nearby can outweigh that state.", "The rest of the states lies in shells that aren't named, such as most elements' outer s, or in no orbital, as between the atoms. Most metals' empty p shells aren't projected on, so their neighbours' counts and shares take in part of that weight.", "The empty d shell of Sr is projected on for the shares, and not for the counts.", "The d shells of Sr and La are wide enough to take in part of the neighbours' states, so their weight in the filled states can be too high.", "The f shell of La is empty in the free atom, so its count is mixed in from other states, and its weight in the filled states depends much on the projection.", "r²SCAN puts the empty f levels of La too low, so their share of the lowest empty states can be too high.", "These states are calculated without spin–orbit coupling, which would split Tl 6p.", "The remaining notes are on the crystal's structure and ground state.", "Without spin–orbit coupling, the gap in r²SCAN+rVV10 of a halide of Tl or Pb is typically about 10% too narrow.", "With spin–orbit coupling a gap in r²SCAN+rVV10 is usually too narrow, so it needn't be nearer the real one than the gap without."], "values": {"filled_shells": {"Tl 6s": {"electrons_per_atom": 2.0, "centre_eV": -2.72, "lower_mark_eV": -4.0, "upper_mark_eV": -0.3}, "Tl 6p": {"electrons_per_atom": 0.7, "centre_eV": null, "lower_mark_eV": null, "upper_mark_eV": -1.6}, "La 5d": {"electrons_per_atom": 1.5, "centre_eV": null, "lower_mark_eV": null, "upper_mark_eV": -1.6}, "La 4f": {"electrons_per_atom": 0.2, "centre_eV": -1.44, "lower_mark_eV": -2.0, "upper_mark_eV": -0.8}, "Cl 3p": {"electrons_per_atom": 5.6, "centre_eV": -1.76, "lower_mark_eV": -2.6, "upper_mark_eV": -1.0}}, "shares_within_0.3_eV_of_the_valence_band_top_percent": {"Cl 3p": 64, "Tl 6s": 32, "La 4f": 1, "La 5d": 1, "Sr 4d": 1, "the rest": 2}, "shares_within_0.3_eV_of_the_conduction_band_bottom_percent": {"La 4f": 96, "Cl 3p": 1, "Sr 4d": 1, "Tl 6p": 1, "the rest": 1}, "shares_of_the_highest_filled_state_percent": {"Cl 3p": 66, "Tl 6s": 32, "La 4f": 1, "the rest": 1}, "shares_of_the_lowest_empty_state_percent": {"La 4f": 97, "Tl 6p": 2, "the rest": 1}}, "structure": {"cell": {"a": 7.524, "c": 12.497}, "sites": [["Tl", "2b", 0, 0, 0], ["Sr", "2c", "1/3", "2/3", 0.25], ["La", "2d", "2/3", "1/3", 0.25], ["Cl", "12i", 0.0091, 0.3697, 0.6281]], "relaxed_in": "r²SCAN+rVV10", "starting_structure": "a calculated one from the Alexandria database"}, "ground_state": {"method": "r²SCAN+rVV10", "program": "our DFT code", "energy_above_hull_meV_per_atom": 111, "magnetic_order": "none"}, "notes_on_the_results": {"notes": ["Part of Tl 6p lies far down, among the s bands, which pull its lower mark down to −14.3 eV, and can pull its centre too, which comes out at −4.63 eV, so neither is given as a value.", "Part of La 5d lies far down, among the s bands, which pull its lower mark down to −13.9 eV, and can pull its centre too, which comes out at −3.80 eV, so neither is given as a value."]}, "run_times": {"this_property": ["Our DFT code, r²SCAN+rVV10 single point with density of states, 2 runs (18 atoms, 48 k-points, 405-point k-mesh for the density of states): 46 to 47 s each on 16 vCPUs (Intel Xeon).", "Of these, the runs added for the analysis of the shells (methods run: r²SCAN+rVV10) used 13 vCPU-minutes.", "Of these, the runs added for the analysis of the band edges (methods run: r²SCAN+rVV10) used 12 vCPU-minutes.", "A calculation may also rest on runs that weren't added for it."]}}